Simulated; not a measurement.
{"series": "HfO2 with 1 Sr on cation sites and 1 anion vacancy, in a cell of 32 formula units, as a (001) film", "what_changes": "the strain", "about": "These values are gathered from the members' own records, and the series may have further members that aren't given here. A pair of members is compared in the methods that have both. The methods disagree on it if two put it in opposite orders, each by more than any stated margin, and it's otherwise too close to tell if one is within that margin. Signs are counted likewise. A percentage is null where the mean size is within the margin. Agreement between methods doesn't show that they're right.", "quantities": [{"quantity": "the monoclinic (P2₁/c) phase's energy over that of the polar phase in the film's named orientation, in meV per formula unit"}, {"quantity": "the tetragonal (P4₂/nmc) phase's energy over that of the polar phase in the film's named orientation, in meV per formula unit"}, {"quantity": "the best-oriented polar phase's energy over that of the polar phase in the film's named orientation, in meV per formula unit"}, {"quantity": "the polar phase's gap, in eV", "methods_and_checks": ["DFT, from structures that the learned potential PET-MAD proposed. Each semilocal functional has its own relaxations, and any other method is a single point on those of r²SCAN+rVV10. A film is a bulk cell, strained from its own composition's stress-free polar phase. The gap counts a defect's level. The nearest checks against measurements follow. The HSE06 gap, against a film of Hf0.5Zr0.5O2: 6% too high on 1 value (mark 10%). This met our marks."], "agreement": {"margin": 0.03, "all methods": {"on_each_pair's_order": {"agree": 16, "disagree": 0, "too_close_to_tell": 5}}}}, {"quantity": "the barrier to uniform reversal by the tetragonal structure, in meV per formula unit"}, {"quantity": "the barrier to uniform reversal across the cation planes, in meV per formula unit"}, {"quantity": "the barrier on the lowest free path found, in meV per formula unit"}, {"quantity": "the polarisation that reverses by the tetragonal structure, in μC/cm²", "methods_and_checks": ["DFT, from structures that the learned potential PET-MAD proposed. Each semilocal functional has its own relaxations, and any other method is a single point on those of r²SCAN+rVV10. A film is a bulk cell, strained from its own composition's stress-free polar phase. The nearest checks against measurements follow, for r²SCAN+rVV10. The polarisation by the tetragonal route, against spontaneous ones inferred from Y-doped HfO2 films: 12% off on 3 values (mark 20%). This met our marks. That polarisation, against √3 times the remanent one of (111) HfO2 films with Ce, Y or Zr: 2.1 times as large on 5 values (mark 20%); the changes are 46% off; 2 of 2 go the right way. This missed our marks. A remanent value counts only the part of a film that is polar and switches."], "agreement": {"margin": 0.3, "all methods": {"on_each_pair's_order": {"agree": 15, "disagree": 0}}}}, {"quantity": "the polarisation that reverses across the cation planes, in μC/cm²", "methods_and_checks": ["DFT, from structures that the learned potential PET-MAD proposed. Each semilocal functional has its own relaxations, and any other method is a single point on those of r²SCAN+rVV10. A film is a bulk cell, strained from its own composition's stress-free polar phase. The nearest checks against measurements follow, for r²SCAN+rVV10. The polarisation by the tetragonal route, against spontaneous ones inferred from Y-doped HfO2 films: 12% off on 3 values (mark 20%). This met our marks. That polarisation, against √3 times the remanent one of (111) HfO2 films with Ce, Y or Zr: 2.1 times as large on 5 values (mark 20%); the changes are 46% off; 2 of 2 go the right way. This missed our marks. A remanent value counts only the part of a film that is polar and switches."], "agreement": {"margin": 0.3, "all methods": {"on_each_pair's_order": {"agree": 18, "disagree": 0, "too_close_to_tell": 3}}}}]}